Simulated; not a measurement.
{"formula": "MnGaAlSe4", "space_group": "I-4", "property": "lattice thermal conductivity", "of": {"temperature_K": 600}, "method": {"name": "the phonons' Boltzmann equation with three-phonon, four-phonon and isotope scattering but none by spins, and wave-like tunnelling between branches, on forces from r²SCAN+rVV10", "program": "The DFT code, phono3py 4.13 and FourPhonon 1.3, with our own scripts for the force constants", "known_error": "In our test of r²SCAN near 300 K on 44 crystals that are bonded in three dimensions, it lay typically 13% above single crystals' measured values and 50% above polycrystals', and one in ten was off by a factor of 2. None of those was a metal or a magnet, or held hydrogen."}, "notes": ["Ga and Al are ordered here on sites with like surroundings, over which a real sample may mix them at random. The conductivity is the ordered model's. Scattering by disorder is left out, so the disordered alloy's may be several times lower, above all where it mixes unlike masses.", "The conductivity is a mean over directions, for the perfect lattice as it is at 0 K, whether or not that survives to this temperature.", "The force constants were fitted to the forces in 100 randomly displaced supercells, with Born charges found by perturbation theory with PBEsol+U, on the crystal as relaxed in that, with a U of 3.9 eV on Mn.", "The strongest bonds set the cubic forces' share, which says little of a loosely held atom.", "The carriers' medians are weighted by the heat that each mode carries, and that of the free path needn't be the product of the other two. These medians follow whichever modes still carry the heat, so more scattering can raise them.", "Branches are counted from the lowest at each wavevector.", "The phonons' mesh has 1,694 wavevectors, and a listed mode's share of the heat is that of all its equivalent wavevectors together. The modes nearest Γ also stand for the longer waves that the mesh misses, so their shares, and those of the lowest frequencies, depend on the mesh.", "Tunnelling between branches is in the conductivity, and is left out of the shares of the heat and of the medians.", "The heat capacity and the diffusivity too are the vibrations' alone.", "Wavevectors q are in the reciprocal axes of the conventional cell.", "The remaining notes are on the crystal's structure and ground state.", "Without a U, the gap in r²SCAN+rVV10 of a compound with moments on an open d shell can be several times too narrow.", "r²SCAN+rVV10 can choose the wrong magnetic order, or give one to a crystal that really has none."], "values": {"conductivity_W_per_m_K": 2.9, "conductivity_by_axis_W_per_m_K": {"a": 2.6, "b": 2.6, "c": 3.5}, "isotopically_pure_conductivity_W_per_m_K": 2.9, "conductivity_in_100_nm_grains_W_per_m_K": 1.9, "conductivity_by_axis_within_one_100_nm_grain_W_per_m_K": {"a": 1.7, "b": 1.7, "c": 2.4}, "frequency_below_which_heat_is_carried_in_100_nm_grains_cm-1": {"50%": 45, "90%": 100}, "percent_of_heat_by_the_lowest_three_branches_in_100_nm_grains": 80, "lattice_thermal_diffusivity_mm2_per_s": 1.8, "isochoric_heat_capacity_MJ_per_m3_K": 1.64, "heat_carriers": {"median_free_path_nm": 39, "median_speed_km_per_s": 2.1, "median_lifetime_ps": 16, "percent_of_heat_capacity_that_carries_half_the_heat": 1.1}, "frequency_below_which_heat_is_carried_cm-1": {"50%": 37, "90%": 84}, "percent_of_heat_by_frequency_cm-1": {"0 to 20": 22, "20 to 40": 32, "40 to 60": 29, "60 to 80": 6, "80 to 100": 4, "100 to 120": 3, "over 120": 3}, "percent_of_heat_by_branch": {"1": 35, "2": 30, "3": 22, "4": 2, "5": 1, "6": 3, "7 to 21": 8}, "modes_that_carry_the_most_heat": [{"branch": 3, "at": "q = (1/11, 0, 0)", "equivalent_wavevectors": 4, "frequency_cm-1": 19, "speed_km_per_s": 3.5, "lifetime_ps": 64, "percent_of_heat": 3.1}, {"branch": 1, "at": "q = (1/11, 0, 0)", "equivalent_wavevectors": 4, "frequency_cm-1": 12, "speed_km_per_s": 2.3, "lifetime_ps": 130, "percent_of_heat": 2.8}, {"branch": 3, "at": "q = (1/11, 0, 1/7)", "equivalent_wavevectors": 8, "frequency_cm-1": 28, "speed_km_per_s": 4.0, "lifetime_ps": 25, "percent_of_heat": 2.5}, {"branch": 1, "at": "q = (1/11, 0, 1/7)", "equivalent_wavevectors": 8, "frequency_cm-1": 11, "speed_km_per_s": 1.7, "lifetime_ps": 120, "percent_of_heat": 2.4}, {"branch": 2, "at": "q = (1/11, 0, 0)", "equivalent_wavevectors": 4, "frequency_cm-1": 14, "speed_km_per_s": 2.6, "lifetime_ps": 84, "percent_of_heat": 2.3}, {"branch": 3, "at": "q = (0, 0, 1/7)", "equivalent_wavevectors": 2, "frequency_cm-1": 16, "speed_km_per_s": 3.7, "lifetime_ps": 100, "percent_of_heat": 2.1}, {"branch": 2, "at": "q = (1/11, 0, 1/7)", "equivalent_wavevectors": 8, "frequency_cm-1": 18, "speed_km_per_s": 2.6, "lifetime_ps": 46, "percent_of_heat": 2.0}, {"branch": 1, "at": "q = (1/11, 1/11, 1/7)", "equivalent_wavevectors": 8, "frequency_cm-1": 17, "speed_km_per_s": 2.1, "lifetime_ps": 65, "percent_of_heat": 1.7}], "heat_capacity_weighted_anharmonic_linewidth_percent_of_frequency": 2.1, "cubic_forces_at_classical_thermal_displacements_percent_of_harmonic": 25, "four_phonon_percent_of_heat_carrying_phonons_scattering": 15, "tunnelling_percent_of_conductivity": 3}, "structure": {"cell": {"a": 5.662, "c": 10.784}, "sites": [["Mn", "2a", 0, 0, 0], ["Ga", "2c", 0, 0.5, 0.25], ["Al", "2b", 0, 0, 0.5], ["Se", "8g", 0.2323, 0.2468, 0.6332]], "relaxed_in": "r²SCAN+rVV10", "starting_structure": "a calculated one from the Open Quantum Materials Database"}, "ground_state": {"method": "r²SCAN+rVV10", "program": "dft", "energy_above_hull_meV_per_atom": 1, "magnetic_order": "antiferromagnetic"}, "notes_on_the_results": {"notes": ["The forces are those of the antiferromagnetic state that was calculated, at 0 K. Its spins then have less symmetry than the crystal, so the fit averages the force constants over their domains, and misses the harmonic forces by 0.8%. Heat that the spins carry is left out, and so is their scattering of phonons. That scattering would lower the lattice's part, above all where the spins are disordered. In our test at 300 K, MnF₂, MnO and MnTe, and NiO and Fe₂O₃ with a U, came out at 0.7 to 1.4 times their measured conductivities, but Cr₂O₃ at 3.4 times.", "The conductivity would be 19% higher without four-phonon scattering, and 1% lower in the relaxation-time approximation.", "Our own correction for the longest sound waves, which phono3py's mesh samples poorly, gives 10% of the conductivity.", "The grains' walls are taken to scatter every phonon. The conductivity in grains includes 0.10 W/(m K) of tunnelling, which was calculated again with the walls' scattering added to the modes' widths. The values by axis within one grain include tunnelling.", "Tunnelling isn't calculated again for the mean values without four-phonon scattering and with one isotope of each element, but is held at 0.10 W/(m K).", "By the fitted force constants, the lowest optical mode at Γ is 76 cm⁻¹, with 69% of its kinetic energy on Se and 22% on Mn; and the lowest mode of the waves that double the cell, at q = (1/2, 0, 1/2), is 45 cm⁻¹, with 62% of its kinetic energy on Se, 19% on Ga and 14% on Mn. A mode can be low because its atoms are heavy, so these shares needn't show which atom is held most loosely.", "A separate calculation of its harmonic spectrum, by frozen waves, found no imaginary mode at its own wavevectors."]}, "run_times": {"this_property": ["Drawing of randomly displaced supercells: 1 s on 4 vCPUs (AMD EPYC).", "r²SCAN+rVV10 single point, 104 runs (spin-polarised): from 18 s (42 atoms, 6 k-points) to 1.7 min (70 atoms, 6 k-points) on 16 vCPUs (AMD EPYC), summing to 77 min.", "PBEsol+U single point (14 atoms, 32 k-points, spin-polarised): 26 s on 4 vCPUs (AMD EPYC).", "PBEsol+U single point (14 atoms, 126 k-points, spin-polarised): 30 s on 16 vCPUs (AMD EPYC).", "PBEsol+U relaxation (14 atoms, 32 k-points, spin-polarised, 5 steps): 26 s on 16 vCPUs (AMD EPYC).", "PBEsol+U single point with band energies, 2 runs (14 atoms, 126 k-points, spin-polarised): 26 s (bands at 15 k-points) and 52 s (bands at 115 k-points) on 16 vCPUs (AMD EPYC).", "PBEsol+U DFPT permittivity and Born charges with their ground state (14 atoms, 60 k-points, further k-points of its own for the field's response, spin-polarised): 2.5 min on 16 vCPUs (AMD EPYC).", "phono3py and FourPhonon, phonon Boltzmann transport with three-phonon scattering and randomly sampled four-phonon processes, after a fit of force constants to given forces (7 atoms, 1,694 three-phonon q-points): 4.7 min on 16 vCPUs (AMD EPYC).", "Together these used 23 vCPU-hours."]}}